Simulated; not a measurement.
{"formula": "Ca2Pt3AuZn4", "space_group": "P-4m2", "property": "plasma frequency and Fermi velocity", "method": {"name": "r²SCAN", "program": "The DFT code and BoltzTraP2 26.3.1", "known_error": "In our tests on 28 metals, its plasma frequencies missed the measured ones by 13% in the median and were mostly too high, most of all in the magnets Fe and FeSn, at 1.7 and 2.6 times the measured."}, "notes": ["BoltzTraP2 interpolated the bands from 115 irreducible k-points. The sums over the Fermi surface are at 300 K, without spin–orbit coupling. The plasma frequency is Drude's, unscreened. All electrons are taken to have one mean free path λ, which isn't calculated. Correlations that make electrons heavier are left out."], "values": {"plasma_frequency_eV": 4.76, "rms_fermi_velocity_1e5_m_per_s": 7.09, "resistivity_times_mean_free_path_1e-16_ohm_m2": 16.3, "lowest_plasma_frequency_eV": 4.7, "highest_plasma_frequency_eV": 4.79, "resistivity_times_mean_free_path_along_best_axis_1e-16_ohm_m2": 15.9, "resistivity_times_mean_free_path_along_worst_axis_1e-16_ohm_m2": 17.1}, "structure": {"cell": {"a": 4.087, "c": 11.11}, "sites": [["Ca", "2g", 0, 0.5, 0.2563], ["Pt", "1a", 0, 0, 0], ["Pt", "2g", 0, 0.5, 0.6383], ["Au", "1b", 0.5, 0.5, 0], ["Zn", "1c", 0.5, 0.5, 0.5], ["Zn", "1d", 0, 0, 0.5], ["Zn", "2g", 0, 0.5, 0.8599]], "relaxed_in": "r²SCAN", "starting_structure": "a calculated one from the Alexandria database"}, "ground_state": {"method": "r²SCAN", "program": "dft", "energy_above_hull_meV_per_atom": 48, "magnetic_order": "none"}, "notes_on_the_results": {"notes": ["The plasma frequency is 4.79 eV in the ab plane and 4.70 along c, with a root mean square of 4.76. On their own k-mesh, these sums have 0.32 states per eV and atom at the Fermi level.", "The resistivity times λ is 15.9 × 10⁻¹⁶ Ω m² in the ab plane and 17.1 along c, with a harmonic mean of 16.3."]}, "run_times": {"this_property": ["r²SCAN single point with band energies (10 atoms, 256 k-points, bands at 50 k-points): 32 s on 4 vCPUs (AMD EPYC).", "r²SCAN single point with band energies, 2 runs (10 atoms, 256 k-points): 16 s (bands at 115 k-points) and 27 s (bands at 320 k-points) on 16 vCPUs (AMD EPYC).", "BoltzTraP2, band interpolation and Boltzmann transport, 2 runs (10 atoms, 9 bands): 13 s (115 irreducible k-points) and 15 s (50 irreducible k-points) on 4 vCPUs (AMD EPYC).", "Together these used 15 vCPU-minutes."]}}